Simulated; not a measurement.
{"formula": "TiPdCuGa", "space_group": "F-43m", "property": "orbital make-up of the electronic states", "method": {"name": "r²SCAN, with Löwdin's projections of the states", "program": "our DFT code", "known_error": "In our tests on 61 crystals, our DFT code and VASP agreed within 0.05 eV on a centre and 1 point on a share nine times in ten, but another choice of orbitals often changes a share by 10 to 60% of itself, and typically moves a centre by 0.1 eV, or by 0.3 for an early metal's d and 0.7 for a metal's p."}, "notes": ["Our DFT code projects the states on free atoms' orbitals, made orthogonal by Löwdin's method, and our own script averages over energy, so counts and shares are approximate.", "A shell's centre is the mean energy of the middle 80% of its filled states, over all its element's atoms, and its marks are the means around their 10% and 90% points. Its count includes its share of the bonds, so a formally empty shell has one too.", "Energies are from the Fermi level, and states are counted down to −12 eV, or −17 for Ti 3d, Ga 4s and Ga 4p. A shell may have gaps between its marks, so its centre is a mean and needn't be a level. Weight in a distant band can pull a mark far out, and the centre too.", "Densities of states are of both spins, and are converged to about 5%, except beside narrow peaks and in dips. Those at the Fermi level are averaged over about 0.1 eV, so beside a steep edge they take in its tail.", "The rest of the states lies in shells that aren't named, such as most elements' outer s, or in no orbital, as between the atoms. Most metals' empty p shells aren't projected on, so their neighbours' counts and shares take in part of that weight."], "values": {"filled_shells": {"Ti 3d": {"electrons_per_atom": 2.9, "centre_eV": -2.1, "lower_mark_eV": -5.3, "upper_mark_eV": -0.2}, "Pd 4d": {"electrons_per_atom": 9.2, "centre_eV": -4.0, "lower_mark_eV": -5.3, "upper_mark_eV": -2.3}, "Cu 3d": {"electrons_per_atom": 9.7, "centre_eV": -3.39, "lower_mark_eV": -4.4, "upper_mark_eV": -2.4}, "Ga 4s": {"electrons_per_atom": 1.2, "centre_eV": -7.31, "lower_mark_eV": -9.0, "upper_mark_eV": -2.3}, "Ga 4p": {"electrons_per_atom": 2.8, "centre_eV": -3.36, "lower_mark_eV": -6.1, "upper_mark_eV": -0.6}}, "states_at_the_fermi_level_per_eV_per_atom": 0.43, "mean_states_per_eV_per_atom_in_ranges_from_the_fermi_level": {"−1.5 to 0 eV": 0.61, "−0.3 to 0 eV": 0.64, "0 to 0.3 eV": 0.28, "0 to 1.5 eV": 0.84}, "shares_at_the_fermi_level_percent": {"Ti 3d": 60, "Ga 4p": 13, "Pd 4d": 10, "Cu 3d": 9, "Ga 4s": 1, "the rest": 7}, "states_at_the_fermi_level_per_eV_per_atom_of_its_element": {"Ti 3d": 1.03, "Pd 4d": 0.17, "Cu 3d": 0.15, "Ga 4s": 0.014, "Ga 4p": 0.22}}, "structure": {"cell": {"a": 6.096}, "sites": [["Ti", "4a", 0, 0, 0], ["Pd", "4c", 0.25, 0.25, 0.25], ["Cu", "4d", 0.75, 0.75, 0.75], ["Ga", "4b", 0.5, 0.5, 0.5]], "relaxed_in": "r²SCAN", "starting_structure": "a calculated one from the Alexandria database"}, "ground_state": {"method": "r²SCAN", "program": "our DFT code", "energy_above_hull_meV_per_atom": 24, "magnetic_order": "none"}, "notes_on_the_results": {"notes": ["Within 1.5 eV of the Fermi level the density of states, per eV and atom and averaged over about 0.1 eV, is highest (1.97) at +1.20 eV. Within 1.5 eV of the Fermi level it is lowest (0.22) at +0.25 eV."]}, "run_times": {"this_property": ["Our DFT code, r²SCAN single point with density of states (4 atoms, 10×10×10 k-mesh, 19×19×19 k-mesh for the density of states): 17 s on 4 vCPUs (AMD EPYC)."]}}